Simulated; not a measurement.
{"formula": "C5H17N2NaO11P2", "space_group": "P-1", "property": "electric field gradients and quadrupole couplings", "method": {"name": "r²SCAN+rVV10", "program": "dft", "known_error": "In our tests on 74 crystals, 83 quadrupole couplings of various elements lay typically 10% from the measured ones, and within 25% four times in five, though small ones can be far off."}, "notes": ["The gradients are for atoms at rest. Vzz is the tensor's principal value of largest size. A coupling is the size of eQVzz/h, for the isotope's tabulated quadrupole moment Q (Stone, IAEA, INDC(NDS)-0833, 2021). A site's number counts its element's sites in the structure's order.", "Our tests had no ²H, and no ¹⁴N in a molecule. Where water or a CH₃, NH₃ or NH₄ group turns, a measured coupling is an average, and can be far smaller.", "The remaining notes are on the crystal's structure and ground state.", "The gap in r²SCAN+rVV10 is typically 20 to 30% too narrow, by our tests."], "caution": "Some of these results are doubtful; see the notes after them.", "structure": {"cell": {"a": 6.609, "b": 6.527, "c": 15.387, "alpha": 83.9, "beta": 83.36, "gamma": 85.95}, "sites": [["Na", "2i", 0.1524, 0.2886, 0.0542], ["C", "2i", 0.0599, 0.2057, 0.3987], ["C", "2i", 0.0844, 0.2378, 0.483], ["C", "2i", 0.2172, 0.1688, 0.3239], ["C", "2i", 0.2448, 0.7317, 0.5297], ["C", "2i", 0.3287, 0.3654, 0.2857], ["P", "2i", 0.1411, 0.5577, 0.2411], ["P", "2i", 0.4616, 0.7098, 0.7966], ["O", "2i", -0.0077, 0.0047, 0.1348], ["O", "2i", 0.019, 0.6539, 0.3166], ["O", "2i", 0.0241, 0.4493, 0.1823], ["O", "2i", 0.2076, 0.6409, 0.0039], ["O", "2i", 0.2704, 0.7291, 0.1821], ["O", "2i", 0.3221, 0.8684, 0.7489], ["O", "2i", 0.3288, 0.1428, 0.9303], ["O", "2i", 0.3477, 0.5041, 0.8203], ["O", "2i", 0.3763, 0.2366, 0.6489], ["O", "2i", 0.414, 0.4367, 0.3567], ["O", "2i", 0.46, 0.2236, 0.1232], ["N", "2i", 0.1059, 0.7234, 0.4746], ["N", "2i", 0.1472, 0.7757, 0.607], ["H", "2i", 0.1035, 0.0648, 0.8954], ["H", "2i", 0.1013, 0.9413, 0.8172], ["H", "2i", 0.1257, 0.6873, 0.41], ["H", "2i", 0.1512, 0.1035, 0.2721], ["H", "2i", 0.2187, 0.7978, 0.662], ["H", "2i", 0.1716, 0.85, 0.1666], ["H", "2i", 0.2191, 0.2368, 0.5163], ["H", "2i", 0.191, 0.5219, 0.8166], ["H", "2i", 0.2405, 0.6736, 0.0605], ["H", "2i", 0.2337, 0.2892, 0.6626], ["H", "2i", 0.3269, 0.6786, 0.9633], ["H", "2i", 0.3334, 0.0561, 0.3479], ["H", "2i", 0.3753, 0.2564, 0.8878], ["H", "2i", 0.3825, 0.1102, 0.6892], ["H", "2i", 0.4073, 0.7076, 0.515], ["H", "2i", 0.4177, 0.0222, 0.9153], ["H", "2i", 0.4881, 0.5649, 0.3391]], "relaxed_in": "r²SCAN+rVV10", "starting_structure": "a measured one from the Crystallography Open Database"}, "values": {"sites": {"Na": {"Vzz_1e21_V_per_m2": 0.54, "asymmetry": 0.42, "Vzz_axis": "towards a neighbouring O", "isotope": "23Na", "quadrupole_coupling_size_MHz": 1.36, "highest_NQR_line_MHz": 0.698}, "C1": {"Vzz_1e21_V_per_m2": -2.25, "asymmetry": 0.47}, "C2": {"Vzz_1e21_V_per_m2": -2.32, "asymmetry": 0.44}, "C3": {"Vzz_1e21_V_per_m2": -1.34, "asymmetry": 0.93}, "C4": {"Vzz_1e21_V_per_m2": -1.94, "asymmetry": 0.05}, "C5": {"Vzz_1e21_V_per_m2": 3.02, "asymmetry": 0.31}, "P1": {"Vzz_1e21_V_per_m2": 3.92, "asymmetry": 0.25}, "P2": {"Vzz_1e21_V_per_m2": 3.48, "asymmetry": 0.49}, "O1": {"Vzz_1e21_V_per_m2": -12.5, "asymmetry": 0.75, "isotope": "17O", "quadrupole_coupling_size_MHz": 7.73, "highest_NQR_line_MHz": 2.13}, "O2": {"Vzz_1e21_V_per_m2": 7.56, "asymmetry": 0.34, "isotope": "17O", "quadrupole_coupling_size_MHz": 4.68, "highest_NQR_line_MHz": 1.37}, "O3": {"Vzz_1e21_V_per_m2": 7.83, "asymmetry": 0.36, "isotope": "17O", "quadrupole_coupling_size_MHz": 4.85, "highest_NQR_line_MHz": 1.42}, "O4": {"Vzz_1e21_V_per_m2": -14.3, "asymmetry": 0.76, "isotope": "17O", "quadrupole_coupling_size_MHz": 8.84, "highest_NQR_line_MHz": 2.43}, "O5": {"Vzz_1e21_V_per_m2": 10.7, "asymmetry": 0.87, "isotope": "17O", "quadrupole_coupling_size_MHz": 6.64, "highest_NQR_line_MHz": 1.8}, "O6": {"Vzz_1e21_V_per_m2": 7.65, "asymmetry": 0.19, "isotope": "17O", "quadrupole_coupling_size_MHz": 4.74, "highest_NQR_line_MHz": 1.41}, "O7": {"Vzz_1e21_V_per_m2": -13.1, "asymmetry": 0.82, "isotope": "17O", "quadrupole_coupling_size_MHz": 8.11, "highest_NQR_line_MHz": 2.21}, "O8": {"Vzz_1e21_V_per_m2": 10.3, "asymmetry": 0.76, "isotope": "17O", "quadrupole_coupling_size_MHz": 6.36, "highest_NQR_line_MHz": 1.75}, "O9": {"Vzz_1e21_V_per_m2": -12.3, "asymmetry": 0.82, "isotope": "17O", "quadrupole_coupling_size_MHz": 7.64, "highest_NQR_line_MHz": 2.08}, "O10": {"Vzz_1e21_V_per_m2": 16.6, "asymmetry": 0.9, "isotope": "17O", "quadrupole_coupling_size_MHz": 10.3, "highest_NQR_line_MHz": 2.76}, "O11": {"Vzz_1e21_V_per_m2": 7.17, "asymmetry": 0.17, "isotope": "17O", "quadrupole_coupling_size_MHz": 4.44, "highest_NQR_line_MHz": 1.32}, "N1": {"Vzz_1e21_V_per_m2": 2.94, "asymmetry": 0.69, "isotope": "14N", "quadrupole_coupling_size_MHz": 1.45, "highest_NQR_line_MHz": 1.34}, "N2": {"Vzz_1e21_V_per_m2": 3.18, "asymmetry": 0.8, "isotope": "14N", "quadrupole_coupling_size_MHz": 1.57, "highest_NQR_line_MHz": 1.49}, "H1": {"Vzz_1e21_V_per_m2": 3.18, "asymmetry": 0.12, "isotope": "2H", "quadrupole_coupling_size_MHz": 0.22, "highest_NQR_line_MHz": 0.171}, "H2": {"Vzz_1e21_V_per_m2": 3.26, "asymmetry": 0.12, "isotope": "2H", "quadrupole_coupling_size_MHz": 0.225, "highest_NQR_line_MHz": 0.175}, "H3": {"Vzz_1e21_V_per_m2": 2.56, "asymmetry": 0.11, "isotope": "2H", "quadrupole_coupling_size_MHz": 0.177, "highest_NQR_line_MHz": 0.138}, "H4": {"Vzz_1e21_V_per_m2": 2.78, "asymmetry": 0.05, "isotope": "2H", "quadrupole_coupling_size_MHz": 0.192, "highest_NQR_line_MHz": 0.146}, "H5": {"Vzz_1e21_V_per_m2": 2.29, "asymmetry": 0.16, "isotope": "2H", "quadrupole_coupling_size_MHz": 0.158, "highest_NQR_line_MHz": 0.125}, "H6": {"Vzz_1e21_V_per_m2": 2.33, "asymmetry": 0.1, "isotope": "2H", "quadrupole_coupling_size_MHz": 0.161, "highest_NQR_line_MHz": 0.125}, "H7": {"Vzz_1e21_V_per_m2": 2.88, "asymmetry": 0.1, "isotope": "2H", "quadrupole_coupling_size_MHz": 0.199, "highest_NQR_line_MHz": 0.154}, "H8": {"Vzz_1e21_V_per_m2": 1.73, "asymmetry": 0.15, "isotope": "2H", "quadrupole_coupling_size_MHz": 0.119, "highest_NQR_line_MHz": 0.094}, "H9": {"Vzz_1e21_V_per_m2": 3.95, "asymmetry": 0.11, "isotope": "2H", "quadrupole_coupling_size_MHz": 0.273, "highest_NQR_line_MHz": 0.212}, "H10": {"Vzz_1e21_V_per_m2": 3.17, "asymmetry": 0.12, "isotope": "2H", "quadrupole_coupling_size_MHz": 0.219, "highest_NQR_line_MHz": 0.171}, "H11": {"Vzz_1e21_V_per_m2": 3.64, "asymmetry": 0.13, "isotope": "2H", "quadrupole_coupling_size_MHz": 0.251, "highest_NQR_line_MHz": 0.197}, "H12": {"Vzz_1e21_V_per_m2": 2.71, "asymmetry": 0.04, "isotope": "2H", "quadrupole_coupling_size_MHz": 0.187, "highest_NQR_line_MHz": 0.143}, "H13": {"Vzz_1e21_V_per_m2": 3.61, "asymmetry": 0.1, "isotope": "2H", "quadrupole_coupling_size_MHz": 0.249, "highest_NQR_line_MHz": 0.194}, "H14": {"Vzz_1e21_V_per_m2": 3.51, "asymmetry": 0.13, "isotope": "2H", "quadrupole_coupling_size_MHz": 0.242, "highest_NQR_line_MHz": 0.189}, "H15": {"Vzz_1e21_V_per_m2": 2.91, "asymmetry": 0.08, "isotope": "2H", "quadrupole_coupling_size_MHz": 0.201, "highest_NQR_line_MHz": 0.155}, "H16": {"Vzz_1e21_V_per_m2": 3.49, "asymmetry": 0.11, "isotope": "2H", "quadrupole_coupling_size_MHz": 0.241, "highest_NQR_line_MHz": 0.188}, "H17": {"Vzz_1e21_V_per_m2": 2.8, "asymmetry": 0.15, "isotope": "2H", "quadrupole_coupling_size_MHz": 0.193, "highest_NQR_line_MHz": 0.152}}}, "ground_state": {"method": "r²SCAN+rVV10", "program": "dft", "energy_above_hull_meV_per_atom": 133, "magnetic_order": "none"}, "notes_on_the_results": {"notes": ["Where the asymmetry is near 1, Vzz's sign and axis say little."]}, "run_times": {"this_property": ["r²SCAN+rVV10 single point with electric field gradients (76 atoms, 60 k-points): 42 s on 16 vCPUs (Intel Xeon)."]}}